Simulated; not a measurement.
{"formula": "Rb3CuBr5", "space_group": "I422", "property": "Bader charges", "method": {"name": "r²SCAN+U+rVV10 (U = 3 eV on Cu), with Bader's analysis of the density", "program": "our DFT code", "known_error": "In our tests on over 100 crystals, our DFT code's and VASP's mean charges of an element differed by 0.01 e in the median, and by about 0.3 e at most, in perchlorates, where our DFT code's match a calculation with all the electrons."}, "notes": ["Sites are numbered by element in the order of the structure's list, and are given only where an element's atoms differ by 0.05 e or more.", "A Bader charge is not an oxidation state: in a salt it's usually smaller, and in an alloy it also counts how the atoms share the space.", "Our own script averages the atoms' charges, and gives any maximum of the density on a bond between two like atoms of a non-metal or metalloid to those atoms.", "The remaining notes are on the crystal's structure and ground state.", "In our tests on five chlorides and bromides, the gap in r²SCAN with a U was up to 1.5 eV too narrow.", "r²SCAN+U+rVV10 can choose the wrong magnetic order, or give one to a crystal that really has none.", "With a U, an order of the d orbitals can distort a crystal far more than it really does."], "caution": "The crystal's structure or ground state is in some doubt; see the notes after the results.", "structure": {"cell": {"a": 8.967, "c": 15.125}, "sites": [["Rb", "2a", 0, 0, 0], ["Rb", "2b", 0, 0, 0.5], ["Rb", "8j", 0.1587, 0.6587, 0.25], ["Cu", "4c", 0, 0.5, 0], ["Br", "4e", 0, 0, 0.2706], ["Br", "16k", 0.1277, 0.3391, 0.0994]], "relaxed_in": "r²SCAN+U+rVV10 (U = 3 eV on Cu)", "starting_structure": "a calculated one from the Alexandria database"}, "values": {"mean_charges_e": {"Rb": 0.85, "Cu": 0.79, "Br": -0.67}, "charges_of_unlike_sites_e": {"Br1": -0.81, "Br2": -0.63}, "mean_basin_volumes_Å3": {"Rb": 28.3, "Cu": 14.3, "Br": 41.0}}, "ground_state": {"method": "r²SCAN+U+rVV10", "program": "our DFT code", "energy_above_hull_meV_per_atom": 9, "magnetic_order": "ferromagnetic", "kind_of_order_is_decided_in_this_method": false}, "notes_on_the_results": {"notes": ["The remaining notes are on the crystal's structure and ground state.", "The crystal's relaxation began in space group I4/mcm with 18 atoms in the primitive cell, and didn't keep that symmetry.", "The magnetic order is undecided, since the lowest states are too close to rank with confidence."]}, "run_times": {"this_property": ["Our DFT code, r²SCAN+U+rVV10 single point with Bader charges (18 atoms, 128 k-points, spin-polarised): 75 s on 16 vCPUs (AMD EPYC)."]}}